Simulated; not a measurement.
{"material": "amorphous Ta₂O₅ on GaP", "family": "amorphous insulators on silicon, germanium and other cubic channels", "design": {"channel": "GaP", "host": "Ta", "guest": null, "share": 0.1, "nitrogen": 0}, "what": "one periodic stack of amorphous Ta₂O₅ and GaP(001), with two interfaces", "formula": "Ga48Ta32O92P40", "method": "A stack is periodic, with two abrupt interfaces on GaP(001), and has no native oxide, interlayer, hydrogen or fixed charge. Both of the channel's faces end in Ga. The insulator has just enough extra anions to take the electrons of the faces' cut bonds. The insulator was melted and quenched between the faces by the learned potential PET-MAD, with every mass set to 25 u, under restraints that keep the channel whole, its back bonds free of anions, the anions apart and the film unpolarised. Then r²SCAN relaxed it for up to about eight steps at one k-point, with the channel's inner planes held, and lined up the two sides by the potentials at their atoms. The insulator's edges are medians over 6 cells of the glass alone, which PET-MAD quenched and r²SCAN relaxed. They are from PBE0 with 1/ε∞ of exact exchange, in one snapshot of PET-MAD's zero-point and 300 K vibrations. The channel's edges are HSE06's at r²SCAN's lattice, with the valence edge raised as spin–orbit coupling raises r²SCAN's. The code is our DFT code, but for the channel's lattice and spin–orbit shift and the glass's ε∞, which are VASP's.", "check_against_measurements": {"summary": "This method failed its check, against internal photoemission from one group on 12 channels and photoemission from seven groups on silicon. Between channels, a change in the insulator's conduction edge over the channel's valence edge was 0.68 eV off (root mean square), where 0.5 was allowed and predicting no change gives 0.70. A change of insulator was 0.69 eV off for electrons, against 0.64, and 0.87 for holes, against 0.92. Without silica, both were about twice as far off as predicting no change. Against internal photoemission, the conduction edges of insulators other than silica lay 0.5 eV too low on silicon, on average, and 0.5 eV too high on germanium. Barriers for holes were 0.7 eV too high on average, and Al₂O₃'s and HfO₂'s on silicon 0.9 to 2.3 eV too high. Nine of the alloy channels weren't compared, SiGe among them. The channel's gap, which the barrier for electrons subtracts, is unchecked, as are the density, the permittivity and the bonds.", "properties": {}}, "caveats": ["The potential feels no long-range field, and it sets where the ions near the interface end up, and so the interface's dipole. Melting eight pairs again in r²SCAN moved their mean barriers by up to 0.7 eV, and the standard errors leave that out.", "A stack has a gap if r²SCAN gives it over 0.3 eV at its one k-point. The others are averaged in, and the mean is unsound if they are the majority.", "By our own rule, a cell is partly crystallised if its cations' strongest Bragg peak is over half a perfect crystal's. Glassy ones have 0.15 to 0.4 of it, and some lie between.", "The hybrid's gaps of these glasses can miss those of real films by about 2 eV either way. Silica's is 9.9 eV against a measured 8.9 (Afanas'ev and Stesmans, 2000)."], "this_stack": {"electron_barrier_ev": 0.885, "hole_barrier_ev": 2.557, "r2scan_gap_at_one_k_point_ev": 2.042}, "mean_of_all_stacks": {"electron_barrier_ev": 0.711, "hole_barrier_ev": 2.731, "percent_with_a_gap": 100.0}, "partly_crystallised": false, "strongest_bragg_peak_of_the_cations": 0.347, "mean_atom_of_the_channel_faces": {"bonds_to_insulator_anions": 2.0, "bonds_to_insulator_cations": 0.0, "bonds_along_the_face": 0.0, "share_with_under_four_bonds": 0.0}, "largest_force_left_ev_angstrom": 0.502, "quench_ps": 13.8, "structure_from_learned_potential": {"lattice_angstrom": [[10.9, 0.0, 0.0], [0.0, 10.9, 0.0], [0.0, 0.0, 31.369]], "sites_fractional": [["Ga", 0.968, 0.9635, 0.4331], ["Ga", 0.2504, 0.2518, 0.4402], ["Ga", 0.9775, 0.4688, 0.4299], ["Ga", 0.2645, 0.766, 0.4332], ["Ga", 0.4905, 0.9891, 0.4255], ["Ga", 0.7642, 0.2696, 0.439], ["Ga", 0.48, 0.4755, 0.4404], ["Ga", 0.7526, 0.7409, 0.4291], ["P", 0.1239, 0.3604, 0.3911], ["P", 0.3699, 0.1306, 0.3912], ["P", 0.1219, 0.8722, 0.3912], ["P", 0.3738, 0.618, 0.3945], ["P", 0.6205, 0.373, 0.3944], ["P", 0.8681, 0.1202, 0.3944], ["P", 0.6269, 0.8701, 0.3879], ["P", 0.8772, 0.6171, 0.3879], ["Ga", 0.9964, 0.2409, 0.3485], ["Ga", 0.2468, 0.0011, 0.3479], ["Ga", 0.9999, 0.7465, 0.3468], ["Ga", 0.2464, 0.4957, 0.3494], ["Ga", 0.5003, 0.2515, 0.3483], ["Ga", 0.7497, 0.0013, 0.3471], ["Ga", 0.496, 0.7429, 0.3479], ["Ga", 0.7435, 0.4967, 0.3481], ["P", 0.125, 0.125, 0.304], ["P", 0.375, 0.375, 0.304], ["P", 0.125, 0.625, 0.304], ["P", 0.375, 0.875, 0.304], ["P", 0.625, 0.125, 0.304], ["P", 0.875, 0.375, 0.304], ["P", 0.625, 0.625, 0.304], ["P", 0.875, 0.875, 0.304], ["Ga", 0.0, 0.0, 0.2606], ["Ga", 0.25, 0.25, 0.2606], ["Ga", 0.0, 0.5, 0.2606], ["Ga", 0.25, 0.75, 0.2606], ["Ga", 0.5, 0.0, 0.2606], ["Ga", 0.75, 0.25, 0.2606], ["Ga", 0.5, 0.5, 0.2606], ["Ga", 0.75, 0.75, 0.2606], ["P", 0.125, 0.375, 0.2172], ["P", 0.375, 0.125, 0.2172], ["P", 0.125, 0.875, 0.2172], ["P", 0.375, 0.625, 0.2172], ["P", 0.625, 0.375, 0.2172], ["P", 0.875, 0.125, 0.2172], ["P", 0.625, 0.875, 0.2172], ["P", 0.875, 0.625, 0.2172], ["Ga", 0.0, 0.25, 0.1737], ["Ga", 0.25, 0.0, 0.1737], ["Ga", 0.0, 0.75, 0.1737], ["Ga", 0.25, 0.5, 0.1737], ["Ga", 0.5, 0.25, 0.1737], ["Ga", 0.75, 0.0, 0.1737], ["Ga", 0.5, 0.75, 0.1737], ["Ga", 0.75, 0.5, 0.1737], ["P", 0.125, 0.125, 0.1303], ["P", 0.375, 0.375, 0.1303], ["P", 0.125, 0.625, 0.1303], ["P", 0.375, 0.875, 0.1303], ["P", 0.625, 0.125, 0.1303], ["P", 0.875, 0.375, 0.1303], ["P", 0.625, 0.625, 0.1303], ["P", 0.875, 0.875, 0.1303], ["Ga", 0.0031, 0.0024, 0.087], ["Ga", 0.2483, 0.2501, 0.0867], ["Ga", 0.0038, 0.5043, 0.0862], ["Ga", 0.2534, 0.7475, 0.0856], ["Ga", 0.5005, 0.9987, 0.0883], ["Ga", 0.7473, 0.2519, 0.0876], ["Ga", 0.5005, 0.4974, 0.0854], ["Ga", 0.7558, 0.7468, 0.0888], ["P", 0.1348, 0.3856, 0.0424], ["P", 0.3731, 0.1186, 0.046], ["P", 0.1301, 0.8784, 0.0444], ["P", 0.382, 0.6272, 0.0397], ["P", 0.6183, 0.3618, 0.0426], ["P", 0.8804, 0.1364, 0.0445], ["P", 0.6302, 0.8726, 0.0477], ["P", 0.8853, 0.6366, 0.0429], ["Ga", 0.983, 0.2882, 0.0042], ["Ga", 0.252, 0.0028, 0.9999], ["Ga", 0.9937, 0.7844, 0.9979], ["Ga", 0.2863, 0.4764, 0.996], ["Ga", 0.474, 0.2392, 0.9967], ["Ga", 0.7695, 0.9879, 0.0096], ["Ga", 0.5369, 0.7324, 0.0016], ["Ga", 0.7467, 0.503, 0.0108], ["Ta", 0.7538, 0.6709, 0.6153], ["O", 0.3289, 0.8479, 0.809], ["O", 0.9938, 0.2834, 0.7109], ["O", 0.9408, 0.3195, 0.6227], ["Ta", 0.2061, 0.8362, 0.9118], ["Ta", 0.2405, 0.3109, 0.8313], ["O", 0.2639, 0.4214, 0.7058], ["O", 0.507, 0.561, 0.9067], ["O", 0.7158, 0.7877, 0.5141], ["O", 0.6495, 0.631, 0.4568], ["Ta", 0.3434, 0.5562, 0.8938], ["O", 0.0822, 0.5448, 0.4675], ["O", 0.7761, 0.3293, 0.7772], ["O", 0.1003, 0.7128, 0.7716], ["O", 0.0962, 0.7742, 0.9501], ["O", 0.6226, 0.7759, 0.7758], ["O", 0.3797, 0.882, 0.4527], ["O", 0.7629, 0.0155, 0.5354], ["O", 0.124, 0.7876, 0.8551], ["O", 0.2257, 0.7413, 0.4884], ["O", 0.012, 0.5414, 0.9097], ["O", 0.2541, 0.546, 0.9435], ["O", 0.1397, 0.1635, 0.5762], ["O", 0.9366, 0.2353, 0.5458], ["Ta", 0.5179, 0.9711, 0.9273], ["O", 0.7133, 0.9901, 0.719], ["O", 0.6775, 0.2105, 0.4843], ["Ta", 0.0648, 0.3382, 0.5728], ["Ta", 0.6484, 0.3923, 0.7419], ["Ta", 0.3449, 0.2882, 0.7274], ["Ta", 0.0447, 0.1416, 0.7431], ["O", 0.1544, 0.9945, 0.8945], ["O", 0.0067, 0.7473, 0.5269], ["Ta", 0.9199, 0.3662, 0.8114], ["O", 0.6239, 0.5106, 0.7883], ["Ta", 0.8081, 0.9365, 0.9149], ["O", 0.5123, 0.8195, 0.7013], ["Ta", 0.4096, 0.9089, 0.516], ["O", 0.362, 0.6631, 0.7425], ["O", 0.5747, 0.9968, 0.8054], ["O", 0.5911, 0.6522, 0.641], ["O", 0.0224, 0.2942, 0.9459], ["O", 0.3331, 0.7334, 0.8946], ["O", 0.3348, 0.3605, 0.7831], ["Ta", 0.1223, 0.063, 0.5291], ["O", 0.3884, 0.3628, 0.9757], ["O", 0.6834, 0.5901, 0.5646], ["O", 0.8806, 0.7684, 0.7886], ["O", 0.4696, 0.7527, 0.53], ["Ta", 0.9501, 0.6736, 0.7344], ["O", 0.0957, 0.3952, 0.8111], ["O", 0.036, 0.499, 0.5553], ["O", 0.4863, 0.1207, 0.9537], ["O", 0.7867, 0.6218, 0.7354], ["O", 0.998, 0.9886, 0.4903], ["Ta", 0.5882, 0.1414, 0.5283], ["Ta", 0.0061, 0.8589, 0.8188], ["O", 0.2783, 0.5634, 0.5396], ["Ta", 0.8359, 0.9426, 0.6793], ["O", 0.6567, 0.9582, 0.8871], ["O", 0.758, 0.3732, 0.6932], ["O", 0.5462, 0.5105, 0.7103], ["Ta", 0.3633, 0.4094, 0.5305], ["Ta", 0.9159, 0.4043, 0.6735], ["O", 0.5431, 0.7971, 0.9456], ["O", 0.2964, 0.5865, 0.8317], ["O", 0.7544, 0.5047, 0.9171], ["Ta", 0.3209, 0.4168, 0.6429], ["O", 0.9738, 0.9878, 0.5645], ["Ta", 0.1257, 0.6219, 0.516], ["O", 0.8834, 0.332, 0.8679], ["Ta", 0.8421, 0.1177, 0.576], ["Ta", 0.4796, 0.6505, 0.6864], ["O", 0.9135, 0.083, 0.9183], ["Ta", 0.8777, 0.8643, 0.5248], ["O", 0.6817, 0.6732, 0.855], ["O", 0.874, 0.3758, 0.4596], ["O", 0.5271, 0.2747, 0.7421], ["O", 0.4607, 0.251, 0.5315], ["O", 0.2063, 0.3423, 0.5344], ["O", 0.6898, 0.0073, 0.9586], ["O", 0.326, 0.3868, 0.8744], ["O", 0.5238, 0.0209, 0.4827], ["O", 0.4937, 0.9998, 0.5568], ["O", 0.502, 0.5059, 0.5005], ["O", 0.8888, 0.9037, 0.9781], ["Ta", 0.4061, 0.0056, 0.8151], ["O", 0.4239, 0.9829, 0.8766], ["O", 0.1474, 0.1095, 0.9724], ["O", 0.4073, 0.414, 0.5904], ["O", 0.8615, 0.8442, 0.4578], ["O", 0.3138, 0.1494, 0.8209], ["O", 0.3998, 0.2778, 0.6676], ["O", 0.3243, 0.9165, 0.9541], ["O", 0.8382, 0.7825, 0.5806], ["O", 0.1846, 0.1503, 0.4821], ["O", 0.9002, 0.916, 0.8603], ["Ta", 0.2688, 0.6982, 0.7887], ["O", 0.7921, 0.7643, 0.9228], ["O", 0.2164, 0.1714, 0.7363], ["O", 0.166, 0.3845, 0.6232], ["O", 0.8648, 0.407, 0.9834], ["O", 0.9503, 0.8035, 0.6979], ["O", 0.1322, 0.2294, 0.8726], ["O", 0.8553, 0.5557, 0.6405], ["O", 0.7527, 0.8118, 0.6552], ["O", 0.4177, 0.9994, 0.7508], ["O", 0.8343, 0.0536, 0.6339], ["Ta", 0.7258, 0.6457, 0.7974], ["O", 0.0056, 0.5314, 0.7065], ["Ta", 0.608, 0.6541, 0.5155], ["Ta", 0.9118, 0.4227, 0.9203], ["Ta", 0.5729, 0.9194, 0.7463], ["O", 0.2503, 0.9495, 0.5365], ["O", 0.3512, 0.3719, 0.4642], ["O", 0.9681, 0.2, 0.7918], ["O", 0.6856, 0.1939, 0.5772], ["Ta", 0.6631, 0.6474, 0.9157], ["O", 0.0655, 0.9844, 0.7854], ["Ta", 0.0766, 0.135, 0.9183], ["O", 0.9705, 0.0327, 0.7063], ["O", 0.8748, 0.5347, 0.8076], ["O", 0.3488, 0.5909, 0.6537], ["O", 0.6485, 0.6148, 0.9808]]}, "structure_after_r2scan": {"lattice_angstrom": [[10.9, 0.0, 0.0], [0.0, 10.9, 0.0], [0.0, 0.0, 31.369]], "sites_fractional": [["Ga", 0.9664, 0.9655, 0.4337], ["Ga", 0.2462, 0.2525, 0.4406], ["Ga", 0.9758, 0.4701, 0.4287], ["Ga", 0.2622, 0.7699, 0.4333], ["Ga", 0.487, 0.992, 0.4261], ["Ga", 0.7627, 0.2693, 0.4371], ["Ga", 0.4729, 0.4754, 0.4405], ["Ga", 0.7481, 0.7438, 0.4293], ["P", 0.1232, 0.3622, 0.3906], ["P", 0.3672, 0.1323, 0.3911], ["P", 0.1198, 0.875, 0.3911], ["P", 0.3712, 0.6202, 0.3945], ["P", 0.6169, 0.3747, 0.3943], ["P", 0.8683, 0.121, 0.3938], ["P", 0.6242, 0.8735, 0.3882], ["P", 0.8751, 0.6205, 0.3881], ["Ga", 0.9965, 0.2417, 0.3482], ["Ga", 0.2466, 0.0014, 0.3479], ["Ga", 0.9998, 0.7474, 0.3469], ["Ga", 0.2463, 0.4965, 0.3492], ["Ga", 0.4994, 0.2512, 0.3483], ["Ga", 0.7497, 0.0013, 0.3471], ["Ga", 0.4957, 0.7434, 0.3482], ["Ga", 0.743, 0.497, 0.3483], ["P", 0.125, 0.125, 0.304], ["P", 0.375, 0.375, 0.304], ["P", 0.125, 0.625, 0.304], ["P", 0.375, 0.875, 0.304], ["P", 0.625, 0.125, 0.304], ["P", 0.875, 0.375, 0.304], ["P", 0.625, 0.625, 0.304], ["P", 0.875, 0.875, 0.304], ["Ga", 0.0, 0.0, 0.2606], ["Ga", 0.25, 0.25, 0.2606], ["Ga", 0.0, 0.5, 0.2606], ["Ga", 0.25, 0.75, 0.2606], ["Ga", 0.5, 0.0, 0.2606], ["Ga", 0.75, 0.25, 0.2606], ["Ga", 0.5, 0.5, 0.2606], ["Ga", 0.75, 0.75, 0.2606], ["P", 0.125, 0.375, 0.2172], ["P", 0.375, 0.125, 0.2172], ["P", 0.125, 0.875, 0.2172], ["P", 0.375, 0.625, 0.2172], ["P", 0.625, 0.375, 0.2172], ["P", 0.875, 0.125, 0.2172], ["P", 0.625, 0.875, 0.2172], ["P", 0.875, 0.625, 0.2172], ["Ga", 0.0, 0.25, 0.1737], ["Ga", 0.25, 0.0, 0.1737], ["Ga", 0.0, 0.75, 0.1737], ["Ga", 0.25, 0.5, 0.1737], ["Ga", 0.5, 0.25, 0.1737], ["Ga", 0.75, 0.0, 0.1737], ["Ga", 0.5, 0.75, 0.1737], ["Ga", 0.75, 0.5, 0.1737], ["P", 0.125, 0.125, 0.1303], ["P", 0.375, 0.375, 0.1303], ["P", 0.125, 0.625, 0.1303], ["P", 0.375, 0.875, 0.1303], ["P", 0.625, 0.125, 0.1303], ["P", 0.875, 0.375, 0.1303], ["P", 0.625, 0.625, 0.1303], ["P", 0.875, 0.875, 0.1303], ["Ga", 0.0021, 0.0025, 0.0874], ["Ga", 0.247, 0.2519, 0.0868], ["Ga", 0.0039, 0.5039, 0.0859], ["Ga", 0.253, 0.747, 0.0858], ["Ga", 0.5014, 0.9983, 0.0886], ["Ga", 0.7477, 0.2514, 0.0875], ["Ga", 0.5, 0.497, 0.0855], ["Ga", 0.7565, 0.746, 0.0887], ["P", 0.1333, 0.3856, 0.0406], ["P", 0.3738, 0.1206, 0.0468], ["P", 0.1267, 0.8766, 0.0444], ["P", 0.3799, 0.6245, 0.0389], ["P", 0.6178, 0.3618, 0.042], ["P", 0.8818, 0.1373, 0.0434], ["P", 0.6317, 0.8722, 0.0469], ["P", 0.8848, 0.6354, 0.0416], ["Ga", 0.9792, 0.291, 0.0019], ["Ga", 0.2484, 0.006, 0.0027], ["Ga", 0.9957, 0.7802, 0.9959], ["Ga", 0.2858, 0.474, 0.9936], ["Ga", 0.4745, 0.241, 0.9971], ["Ga", 0.7764, 0.9843, 0.0091], ["Ga", 0.5369, 0.7285, 0.0023], ["Ga", 0.7462, 0.5016, 0.0094], ["Ta", 0.7382, 0.6673, 0.6128], ["O", 0.3396, 0.8577, 0.7904], ["O", 0.9852, 0.2718, 0.7009], ["O", 0.9154, 0.2893, 0.614], ["Ta", 0.2174, 0.8408, 0.9158], ["Ta", 0.2489, 0.2987, 0.8284], ["O", 0.2826, 0.3973, 0.7076], ["O", 0.5032, 0.5642, 0.9049], ["O", 0.707, 0.7941, 0.5132], ["O", 0.6413, 0.6348, 0.4554], ["Ta", 0.3407, 0.5528, 0.8904], ["O", 0.0769, 0.5424, 0.4678], ["O", 0.7771, 0.3469, 0.7754], ["O", 0.0863, 0.714, 0.7676], ["O", 0.0966, 0.7697, 0.9477], ["O", 0.5903, 0.7886, 0.7716], ["O", 0.3772, 0.8849, 0.4536], ["O", 0.7628, 0.0215, 0.5375], ["O", 0.1446, 0.7969, 0.8406], ["O", 0.2086, 0.7439, 0.4865], ["O", 0.0118, 0.5441, 0.908], ["O", 0.253, 0.5402, 0.9401], ["O", 0.1475, 0.1651, 0.5788], ["O", 0.9561, 0.2163, 0.5389], ["Ta", 0.5365, 0.9711, 0.9297], ["O", 0.6943, 0.9858, 0.717], ["O", 0.6803, 0.2092, 0.4829], ["Ta", 0.0621, 0.3317, 0.5703], ["Ta", 0.655, 0.4214, 0.74], ["Ta", 0.3676, 0.2457, 0.7225], ["Ta", 0.0395, 0.1341, 0.7349], ["O", 0.1524, 0.9879, 0.8941], ["O", 0.9929, 0.7454, 0.5272], ["Ta", 0.9314, 0.3645, 0.8052], ["O", 0.6095, 0.521, 0.7903], ["Ta", 0.8176, 0.9327, 0.9128], ["O", 0.474, 0.8307, 0.6985], ["Ta", 0.4058, 0.9221, 0.517], ["O", 0.3358, 0.6607, 0.7386], ["O", 0.5447, 0.007, 0.8004], ["O", 0.5653, 0.6648, 0.6359], ["O", 0.0198, 0.2935, 0.9435], ["O", 0.3263, 0.7313, 0.8912], ["O", 0.3497, 0.3109, 0.7805], ["Ta", 0.1125, 0.0716, 0.5301], ["O", 0.3868, 0.3588, 0.9733], ["O", 0.6686, 0.5914, 0.5617], ["O", 0.858, 0.7543, 0.7916], ["O", 0.4597, 0.7621, 0.5289], ["Ta", 0.9368, 0.6428, 0.7376], ["O", 0.1136, 0.3821, 0.807], ["O", 0.0299, 0.492, 0.5542], ["O", 0.489, 0.1162, 0.9552], ["O", 0.7639, 0.5999, 0.7384], ["O", 0.9921, 0.9874, 0.4913], ["Ta", 0.5932, 0.1484, 0.5287], ["Ta", 0.0015, 0.8497, 0.8131], ["O", 0.2704, 0.5661, 0.5387], ["Ta", 0.8229, 0.9289, 0.6805], ["O", 0.6628, 0.9647, 0.8855], ["O", 0.7599, 0.382, 0.6898], ["O", 0.5444, 0.535, 0.708], ["Ta", 0.3585, 0.4133, 0.5323], ["Ta", 0.9106, 0.3949, 0.6643], ["O", 0.5426, 0.8012, 0.9469], ["O", 0.2962, 0.5881, 0.8279], ["O", 0.7532, 0.5041, 0.9118], ["Ta", 0.2941, 0.4009, 0.6459], ["O", 0.9718, 0.987, 0.5661], ["Ta", 0.1165, 0.624, 0.5157], ["O", 0.8897, 0.3444, 0.8625], ["Ta", 0.8472, 0.1231, 0.5798], ["Ta", 0.4563, 0.6552, 0.6821], ["O", 0.9159, 0.082, 0.9154], ["Ta", 0.8698, 0.8694, 0.5247], ["O", 0.6658, 0.6864, 0.8536], ["O", 0.8708, 0.377, 0.4574], ["O", 0.541, 0.2982, 0.7316], ["O", 0.4706, 0.2644, 0.5318], ["O", 0.2029, 0.3404, 0.5325], ["O", 0.6986, 0.0074, 0.9576], ["O", 0.3359, 0.3852, 0.8695], ["O", 0.5166, 0.0328, 0.4827], ["O", 0.4949, 0.0107, 0.5572], ["O", 0.491, 0.5132, 0.5001], ["O", 0.8936, 0.9024, 0.975], ["Ta", 0.3942, 0.9882, 0.8246], ["O", 0.4185, 0.9597, 0.8824], ["O", 0.1524, 0.1111, 0.9711], ["O", 0.3834, 0.4103, 0.5927], ["O", 0.8555, 0.8487, 0.458], ["O", 0.2952, 0.1221, 0.8239], ["O", 0.3765, 0.2486, 0.6605], ["O", 0.3191, 0.9096, 0.9589], ["O", 0.8224, 0.7809, 0.5805], ["O", 0.1752, 0.1499, 0.4809], ["O", 0.9105, 0.9019, 0.8606], ["Ta", 0.2544, 0.7021, 0.7869], ["O", 0.7895, 0.761, 0.9215], ["O", 0.2061, 0.1568, 0.7299], ["O", 0.1298, 0.3842, 0.6281], ["O", 0.8595, 0.4062, 0.9796], ["O", 0.9176, 0.7889, 0.7066], ["O", 0.1371, 0.2272, 0.8723], ["O", 0.8434, 0.5436, 0.6319], ["O", 0.741, 0.7991, 0.6559], ["O", 0.4307, 0.0698, 0.7332], ["O", 0.8194, 0.0358, 0.6329], ["Ta", 0.6917, 0.6731, 0.7944], ["O", 0.9901, 0.5242, 0.699], ["Ta", 0.5963, 0.6622, 0.5136], ["Ta", 0.9133, 0.4231, 0.9169], ["Ta", 0.5393, 0.9398, 0.7385], ["O", 0.2449, 0.9575, 0.5353], ["O", 0.3472, 0.3716, 0.4644], ["O", 0.9696, 0.2032, 0.7841], ["O", 0.695, 0.2055, 0.5759], ["Ta", 0.6616, 0.6439, 0.9144], ["O", 0.0401, 0.9799, 0.7795], ["Ta", 0.08, 0.1343, 0.9174], ["O", 0.9689, 0.0186, 0.6989], ["O", 0.9338, 0.5295, 0.7896], ["O", 0.3283, 0.5767, 0.6533], ["O", 0.646, 0.6117, 0.9786]]}, "definitions": "The barrier for holes is the channel's valence edge less the insulator's, and that for electrons is the insulator's conduction edge less the channel's. By our own rule, the glass's valence edge passes over one filled level for every 20 anions, which in oxides usually puts it 0.2 to 0.7 eV under the highest, and with nitrogen can put it further. Its conduction edge passes over up to as many empty levels that are spread over fewer than ten atoms.", "run_times": ["r²SCAN and HSE06 on the channel's crystal in our DFT code (8 atoms): 15 s on 16 vCPUs (AMD EPYC).", "melt, quench and vibrations of the glass with PET-MAD, 6 runs (98 atoms): 900 to 1,981 s each on 4 vCPUs (AMD EPYC, Intel Xeon).", "r²SCAN relaxation of the glass in our DFT code, 6 runs (98 atoms): 135 to 507 s each on 16 vCPUs (AMD EPYC, Intel Xeon).", "levels of the glass in our DFT code, once with HSE06 and twice with dielectric-dependent PBE0, 6 runs (98 atoms): 205 to 414 s each on 16 vCPUs (AMD EPYC).", "melt and quench of the insulator on the channel with PET-MAD, 10 runs (212 atoms): 488 to 17,994 s each on 16 vCPUs (AMD EPYC, Intel Xeon).", "r²SCAN relaxation of the stack in our DFT code, 10 runs (212 atoms): 161 to 490 s each on 16 vCPUs (AMD EPYC, Intel Xeon)."]}